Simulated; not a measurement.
{"material": "amorphous Al₆₄Si₃₆ oxide", "family": "amorphous high-κ oxides", "design": {"base": "Al", "second": "Si", "second_percent": 36, "third": null, "third_percent": 0, "fourth": null, "fourth_percent": 0, "nitrogen": 0}, "nominal_atomic_percent": {"Al": 23.88, "O": 62.69, "Si": 13.43}, "method": "One cell of this glass, which learned potentials quenched from the melt and DFT then relaxed. One cell's values scatter about the glass's. Springs kept the hot anions from pairing. So fast a quench leaves more disorder than a real glass has, and the composition may really crystallise or unmix. VASP then calculated the cells in r²SCAN+rVV10 at one k-point, without spin. A learned potential proposes how the ions follow a strain or a field, and directions in which it slides are pinned. That can leave one cell's modulus a fifth too high. The moduli are Voigt's averages, an upper bound. Neighbours are counted within 1.32 times the cation's usual distance to its three nearest anions, and their means are over the cations. The mean bond length averages each kind of bond's median. The formation energy is from the elements' crystals and molecules, with no correction. The electrons' responses are plain r²SCAN's. The spectrum is of independent electrons on a finer mesh, with the empty bands raised by HSE06's shift. Tauc's line is fitted where α is 30,000 to 200,000 per cm, and no gap is given where it ends well below the cells' lowest transitions. The index is at 633 nm, from ε∞ in a finite field, with that spectrum's dispersion.", "check_against_measurements": {"summary": "Against measurements on dense films and bulk glasses of oxides and oxynitrides, this method's mean error, and its root-mean-square error in a change, were: density 1% low and 5% (45 cases); Young's modulus 18% low and 21% (29 cases); index 1% high and 3% (34 cases); dielectric constant κ 3% low and 37% (76 cases); Tauc gap 13% low and 23% (31 cases, and 1 with no value). Over amorphous materials of all sorts, they were 1% high and 2% for 50 bond lengths, and 1% high and 13% for 53 coordination numbers. No formation energy or thermal conductivity was compared.", "properties": {"density": {"bar": "met", "least_change_taken_as_resolved": "12%"}, "Young's modulus": {"bar": "missed, with an error in a change of 21% (23% among films), against a bar of 11% and 64% for predicting no change", "least_change_taken_as_resolved": "26%"}, "refractive index": {"bar": "missed, with an error in a change of 4.1% among films, against a bar of 3.5% and 19% for predicting no change", "least_change_taken_as_resolved": "7%"}, "dielectric constant κ": {"bar": "missed, with an error in a change of 37% (45% among films), against a bar of 15% and 90% for predicting no change", "least_change_taken_as_resolved": "57%"}, "Tauc gap": {"bar": "missed, with an error in a change of 23%, against a bar of 9% and 39% for predicting no change", "least_change_taken_as_resolved": "26%"}, "mean bond length": {"bar": "missed, with an error in a change of 2.7% among films, against a bar of 2% and 22% for predicting no change", "least_change_taken_as_resolved": "4%"}, "mean coordination number": {"bar": "missed, with an error in a change of 13% (15% among films), against a bar of 10% and 69% for predicting no change", "least_change_taken_as_resolved": "17%"}}}, "atoms_in_the_cell": {"Al": 24, "O": 64, "Si": 14}, "density_g_per_cm3": 2.59, "youngs_modulus_gpa": 73.621, "mean_coordination": 4.105, "mean_bond_length_angstrom": 1.731, "formation_energy_ev_per_atom": -3.059, "bulk_modulus_gpa": 52.279, "shear_modulus_gpa": 29.092, "failures": [], "structure_from_the_learned_potential": {"cubic_cell_side_angstrom": 10.999, "positions_angstrom": {"Al": [[2.066, 8.847, 3.44], [4.263, 10.888, 3.349], [0.903, 0.355, 10.91], [0.763, 3.579, 8.842], [10.312, 7.393, 3.346], [6.09, 2.254, 2.485], [6.187, 9.343, 1.233], [6.023, 6.089, 1.529], [8.302, 9.361, 6.789], [7.483, 8.61, 3.995], [7.765, 3.073, 6.074], [4.062, 7.846, 2.042], [3.118, 1.369, 9.316], [9.225, 9.686, 1.311], [2.303, 10.585, 7.889], [6.761, 4.65, 4.154], [4.034, 4.821, 3.369], [0.699, 8.326, 0.724], [4.894, 4.808, 6.485], [9.027, 7.094, 6.088], [0.343, 9.374, 5.763], [9.802, 4.04, 3.653], [10.245, 3.441, 0.452], [0.424, 5.101, 6.721]], "O": [[2.791, 7.298, 8.53], [9.915, 8.641, 6.337], [0.227, 10.999, 5.12], [0.811, 1.376, 2.953], [6.539, 10.615, 8.767], [7.048, 1.513, 5.997], [8.894, 2.938, 7.352], [3.427, 7.873, 3.908], [4.38, 1.73, 10.442], [2.842, 1.374, 7.509], [8.917, 10.089, 8.209], [2.35, 4.551, 3.376], [5.595, 7.71, 1.038], [1.476, 5.814, 5.534], [0.154, 3.733, 4.72], [10.792, 5.661, 3.321], [2.238, 1.839, 5.072], [2.159, 2.992, 9.738], [7.053, 5.761, 2.896], [1.09, 3.323, 7.116], [6.837, 2.722, 1.039], [4.523, 1.314, 2.222], [2.8, 5.444, 10.425], [5.148, 8.356, 8.898], [8.847, 7.478, 4.281], [2.401, 0.712, 0.757], [4.566, 5.755, 4.923], [8.591, 1.216, 9.553], [4.262, 7.957, 6.436], [3.824, 10.593, 8.827], [6.271, 5.135, 0.153], [0.933, 5.362, 8.515], [9.554, 0.094, 2.326], [6.496, 4.343, 5.943], [2.494, 10.573, 3.748], [1.712, 9.497, 6.781], [4.716, 9.545, 2.372], [7.569, 7.785, 6.694], [8.82, 4.397, 0.513], [3.655, 3.62, 6.423], [0.909, 7.305, 10.375], [4.871, 5.846, 7.835], [5.342, 10.125, 10.949], [8.297, 3.748, 4.449], [9.829, 5.652, 6.478], [6.973, 1.096, 3.405], [7.623, 10.068, 5.162], [0.066, 9.916, 0.358], [10.21, 3.215, 9.534], [10.794, 1.626, 0.531], [7.645, 9.189, 2.297], [8.176, 9.944, 10.871], [0.775, 4.27, 0.503], [5.411, 3.654, 3.423], [7.482, 3.513, 9.504], [10.222, 8.123, 1.767], [1.487, 0.397, 9.272], [3.242, 3.293, 1.139], [5.12, 0.026, 4.828], [0.576, 8.397, 4.195], [5.939, 7.922, 4.288], [9.873, 2.921, 2.309], [4.314, 6.043, 2.175], [2.212, 8.314, 1.748]], "Si": [[2.296, 4.052, 0.074], [1.362, 0.73, 4.303], [3.655, 1.702, 0.87], [7.322, 3.946, 0.084], [2.471, 2.578, 6.484], [8.728, 2.689, 8.913], [10.426, 1.385, 2.135], [4.603, 7.441, 4.964], [5.212, 9.91, 9.385], [8.058, 10.69, 9.41], [6.685, 0.458, 4.865], [4.327, 7.34, 7.957], [1.856, 6.407, 9.48], [1.093, 4.969, 4.22]]}}, "structure_relaxed_by_dft": {"cubic_cell_side_angstrom": 10.98, "positions_angstrom": {"Al": [[2.055, 8.825, 3.438], [4.249, 10.871, 3.35], [0.889, 0.355, 10.872], [0.769, 3.571, 8.829], [10.281, 7.376, 3.342], [6.078, 2.241, 2.483], [6.175, 9.335, 1.239], [6.011, 6.075, 1.513], [8.277, 9.339, 6.781], [7.47, 8.597, 3.988], [7.762, 3.07, 6.067], [4.059, 7.832, 2.041], [3.11, 1.362, 9.312], [9.206, 9.668, 1.31], [2.304, 10.573, 7.86], [6.76, 4.64, 4.143], [4.034, 4.81, 3.369], [0.687, 8.311, 0.722], [4.897, 4.802, 6.48], [8.993, 7.071, 6.09], [0.329, 9.364, 5.75], [9.79, 4.029, 3.649], [10.226, 3.44, 0.451], [0.423, 5.091, 6.713]], "O": [[2.794, 7.3, 8.521], [9.888, 8.62, 6.326], [0.208, 0.012, 5.106], [0.82, 1.385, 2.934], [6.522, 10.627, 8.762], [7.029, 1.515, 6.009], [8.91, 2.914, 7.33], [3.413, 7.856, 3.906], [4.394, 1.736, 10.414], [2.848, 1.377, 7.5], [8.895, 10.06, 8.201], [2.352, 4.54, 3.364], [5.596, 7.7, 1.033], [1.477, 5.805, 5.528], [0.16, 3.715, 4.712], [10.772, 5.649, 3.316], [2.242, 1.835, 5.057], [2.162, 2.986, 9.728], [7.047, 5.742, 2.876], [1.097, 3.319, 7.102], [6.811, 2.694, 1.023], [4.512, 1.306, 2.224], [2.801, 5.443, 10.408], [5.156, 8.351, 8.896], [8.82, 7.455, 4.279], [2.399, 0.721, 0.718], [4.567, 5.744, 4.916], [8.601, 1.213, 9.548], [4.27, 7.948, 6.433], [3.809, 10.573, 8.819], [6.229, 5.106, 0.141], [0.943, 5.35, 8.498], [9.542, 0.091, 2.329], [6.495, 4.338, 5.932], [2.483, 10.551, 3.736], [1.719, 9.486, 6.74], [4.707, 9.528, 2.378], [7.536, 7.768, 6.689], [8.788, 4.378, 0.498], [3.658, 3.618, 6.393], [0.894, 7.3, 10.349], [4.87, 5.834, 7.835], [5.325, 10.125, 10.945], [8.286, 3.732, 4.442], [9.807, 5.63, 6.463], [6.96, 1.09, 3.41], [7.602, 10.048, 5.163], [0.053, 9.902, 0.362], [10.199, 3.216, 9.523], [10.776, 1.627, 0.52], [7.631, 9.182, 2.301], [8.151, 9.926, 10.86], [0.778, 4.262, 0.516], [5.407, 3.644, 3.42], [7.46, 3.493, 9.465], [10.19, 8.101, 1.76], [1.468, 0.391, 9.236], [3.258, 3.292, 1.142], [5.098, 0.032, 4.835], [0.555, 8.386, 4.182], [5.927, 7.914, 4.27], [9.849, 2.921, 2.299], [4.31, 6.033, 2.176], [2.2, 8.294, 1.744]], "Si": [[2.301, 4.051, 0.085], [1.358, 0.731, 4.288], [3.665, 1.701, 0.862], [7.29, 3.924, 0.067], [2.477, 2.575, 6.469], [8.727, 2.681, 8.893], [10.409, 1.386, 2.125], [4.596, 7.43, 4.958], [5.202, 9.906, 9.379], [8.044, 10.676, 9.402], [6.667, 0.459, 4.875], [4.335, 7.332, 7.954], [1.853, 6.404, 9.461], [1.096, 4.956, 4.213]]}}, "run_times": ["melt and quench on the learned potential PET-MAD-S 1.6 (with VASP's single points, to correct its pressure), 6 runs (99 to 102 atoms): 2,758 to 7,194 s each on 4 vCPUs (AMD EPYC, Intel Xeon).", "r²SCAN+rVV10 relaxation in VASP, 6 runs (99 to 102 atoms): 201 to 359 s each on 16 vCPUs (AMD EPYC, Intel Xeon).", "r²SCAN response to a field in VASP, 4 runs (99 to 102 atoms): 758 to 1,826 s each on 16 vCPUs (AMD EPYC).", "r²SCAN+rVV10 force constants in VASP, 4 runs (99 to 102 atoms): 426 to 543 s each on 16 vCPUs (AMD EPYC).", "r²SCAN+rVV10 elastic constants in VASP, 6 runs (99 to 102 atoms): 780 to 1,011 s each on 16 vCPUs (AMD EPYC).", "HSE06 levels in VASP, 4 runs (99 to 102 atoms): 121 to 138 s each on 16 vCPUs (AMD EPYC).", "r²SCAN optical spectrum in VASP, 4 runs (99 to 102 atoms): 314 to 677 s each on 16 vCPUs (AMD EPYC, Intel Xeon)."]}